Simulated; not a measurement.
{"formula": "Bi", "space_group": "R-3m", "property": "sound speeds, the Debye temperature, and rough estimates of the thermal conductivity", "method": {"name": "Christoffel's equation for sound, starting from the crystal as relaxed in BLYP", "program": "dft", "run_in": "BLYP", "by_quantity": ["Debye temperature, longitudinal speed of sound, transverse speed of sound: BLYP, from the elastic constants"], "in_general": "The elastic constants, from strained cells in the ground state's own method, give the speeds and the Debye temperature. Cahill's model gives the conductivity of a glass, and Slack's formula a rough one for the crystal, with no scattering calculated and the anharmonicity guessed from Poisson's ratio. In our test on 51 measured crystals, with r²SCAN's elastic constants, Slack's was typically off by a factor of 2.6, either way. The ground state's own program gives the stresses. Our own scripts fit the elastic constants to them, and apply the published formulas.", "caveats": ["BLYP has no long-range dispersion forces, so any speed that rests on contacts between neutral layers, chains or molecules is unsure."]}, "notes": ["BLYP has no long-range dispersion forces, so any speed that rests on contacts between neutral layers, chains or molecules is unsure."], "values": {"longitudinal_sound_speed_of_a_polycrystal_in_km/s": 1.66, "shear_sound_speed_of_a_polycrystal_in_km/s": 0.88, "Debye_mean_of_the_sound_speeds_in_km/s": 0.8, "highest_sound_speed_in_any_direction_in_km/s": 2.45, "lowest_sound_speed_in_any_direction_in_km/s": 0.51, "acoustic_impedance_of_a_polycrystal_in_MRayl": 13.5, "Debye_temperature_from_the_elastic_constants_in_K": 68, "least_lattice_thermal_conductivity_at_300_K_by_Cahill's_model_in_W/(m_K)": 0.15, "lattice_thermal_conductivity_at_300_K_by_Slack's_formula_in_W/(m_K)": null}, "structure": {"cell": {"a": 4.633, "c": 13.793}, "sites": [["Bi", "6c", 0, 0, 0.2255]], "relaxed_in": "BLYP", "starting_structure": "a measured one from the Crystallography Open Database"}, "notes_on_the_results": {"notes": ["Sound, from the elastic constants by the DFT code's BLYP: in a polycrystal 1.66 km/s lengthwise and 0.88 in shear, from a bulk modulus of 14.0 GPa, a shear modulus of 6.2 GPa and a density of 8.12 g/cm³. Its acoustic impedance is 13.5 MRayl.", "The three waves' speeds in km/s are 2.45, 1.43 and 0.51 along a; 1.02, 0.54 and 0.54 along c. Over all directions they range from 0.51 to 2.45.", "Debye temperature: 68 K, from a mean speed of 0.80 km/s, which is over the single crystal's directions and weights the slowest waves most.", "Cahill's model gives 0.15 W/(m K) at 300 K for the conductivity that its lattice would have as a glass, which is roughly the least that it could have.", "In BLYP it is a metal, whose electrons carry and scatter heat, so Slack's estimate is left out."]}, "run_times": {"this_calculation": ["BLYP relaxation in a fixed cell for the elastic constants, 4 runs (2 atoms, 18×18×18 k-mesh, 4 steps): 23 to 37 s each on 16 vCPUs, summing to 1.9 min."]}}